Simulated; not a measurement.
{"formula": "Li3ZrCl7", "space_group": "Cm", "property": "band gap", "method": {"name": "HSE06, without phonons or spin–orbit coupling, but for the values that name the coupling", "program": "dft"}, "values": {"band_gap_eV": 4.61, "gap_type": "direct", "valence_top_at": "Γ", "conduction_bottom_at": "Γ", "least_direct_gap_eV": 4.61, "band_gap_with_spin_orbit_eV": 4.6}, "structure": {"cell": {"a": 12.584, "b": 7.516, "c": 6.292, "beta": 93.14}, "sites": [["Li", "2a", 0, 0, 0], ["Li", "4b", 0.0859, 0.2455, 0.4812], ["Zr", "2a", 0.6787, 0, 0.0813], ["Cl", "2a", -0.0004, 0, 0.3614], ["Cl", "2a", 0.5153, 0, 0.3012], ["Cl", "2a", 0.8203, 0, 0.8365], ["Cl", "4b", 0.078, 0.2663, 0.8528], ["Cl", "4b", 0.2499, 0.2633, 0.3065]], "relaxed_in": "r²SCAN+rVV10", "starting_structure": "a calculated one from the Alexandria database"}, "ground_state": {"method": "r²SCAN+rVV10", "program": "dft", "energy_above_hull_meV_per_atom": 65, "band_gap_eV": 3.69, "magnetic_order": "none"}, "notes_on_the_results": {"notes": ["The gap with spin–orbit coupling is HSE06's, less the 0.01 eV that the coupling takes from the gap in r²SCAN on this structure."], "on_the_method": {"known_error": "In our tests on ten ionic halides to which it gave 4 to 6 eV, HSE06 was 1.1 to 2.6 eV narrower than the measured band gap."}}, "run_times": {"this_property": ["HSE06 single point with band energies (11 atoms, 3×3×3 k-mesh, bands at 7 k-points): 11 s on 16 vCPUs (Intel Xeon).", "r²SCAN single point, 2 runs (11 atoms): 14 s (30 k-points) and 22 s (126 k-points) on 4 vCPUs (Intel Xeon).", "r²SCAN single point with band energies (11 atoms, 30 k-points, bands at 77 k-points): 14 s on 16 vCPUs (Intel Xeon).", "r²SCAN single point with band energies (11 atoms, 30 k-points, bands at 25 k-points): 30 s on 4 vCPUs (Intel Xeon).", "r²SCAN+SOC single point with band energies (11 atoms, 30 k-points, with a search for the band edges over many further k-points): 38 s on 16 vCPUs (Intel Xeon).", "Together these used 21 vCPU-minutes.", "Of these, the runs added for a study of the band edges with spin–orbit coupling (methods run: r²SCAN, r²SCAN+SOC) used 18 vCPU-minutes.", "A calculation may also rest on runs that weren't added for it."]}}